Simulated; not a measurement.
{"formula": "Sc3MnIn3Ge2", "space_group": "P-62m", "property": "relaxed structure and formation energy", "method": {"name": "r²SCAN", "program": "dft", "known_error": "On magnetic metals in our tests, it missed measured formation enthalpies by 0.08 eV per atom and volumes by 2% on average. Its competing phases and elements may have used any of our builds. Put on one zero, their energies agreed within 0.13 meV per atom in nine of ten, but about one magnetic run in fifty ended in another state."}, "notes": ["A learned potential took the relaxation's first steps, and DFT finished it. No distortion of lower symmetry was looked for, except any that an order of spins or orbitals brings, so the crystal may be unstable against one.", "The hull is built from a list of measured and predicted phases of these elements, in the same method. Most of those were relaxed by a learned potential and then loosely by DFT, which in a few left the potential's cell as it was.", "In our tests the cohesive energies of 22 transition metals missed by 0.4 eV per atom on average, and a compound carries its elements' errors in proportion.", "The states at the Fermi level are averaged over about 0.1 eV.", "Our list of phases has no other structure of this formula, so none was compared.", "r²SCAN can give a metal moments that are too large, or that the real one lacks, and can choose the wrong order."], "structure": {"cell": {"a": 7.198, "c": 4.03}, "sites": [["Sc", "3f", 0.4081, 0, 0], ["Mn", "1a", 0, 0, 0], ["In", "3g", 0.7477, 0, 0.5], ["Ge", "2d", "1/3", "2/3", 0.5]], "relaxed_in": "r²SCAN", "before_relaxation": {"source": "a guess, made by putting other elements into a known structure and scaling its cell", "space_group": "P-62m", "cell": {"a": 6.986, "c": 4.198}, "sites": [["Sc", "3f", 0.4067, 0, 0], ["Mn", "1a", 0, 0, 0], ["In", "3g", 0.7695, 0, 0.5], ["Ge", "2d", "1/3", "2/3", 0.5]]}}, "values": {"formation_energy_eV_per_atom": -0.483, "energy_above_hull_meV_per_atom": 120, "cohesive_energy_eV_per_atom": 3.85, "band_gap_eV": 0.0, "states_at_fermi_level_per_eV_per_atom": 0.45, "unenhanced_sommerfeld_coefficient_mJ_per_K2_per_mol_of_atoms": 1.05, "density_g_per_cm3": 6.24, "volume_Å3_per_atom": 20.09, "magnetic_order": "antiferromagnetic", "kind_of_order_is_decided_in_this_method": true, "net_moment_μB_per_formula_unit": 0.0, "dimensions_of_bonding": 3, "is_polar": false, "nearest_neighbours_Å": {"Mn–In": 2.71, "In–Ge": 2.74, "Sc–Mn": 2.94}, "neighbours": {"Sc": "1 Mn at 2.94 Å, 4 Ge at 2.97 Å and 6 In (2 at 3.17 and 4 at 3.26 Å)", "Mn": "6 In at 2.71 Å and 3 Sc at 2.94 Å", "In": "2 Mn at 2.71 Å, 2 Ge at 2.74 Å, 2 In at 3.15 Å and 6 Sc (2 at 3.17 and 4 at 3.26 Å)", "Ge": "3 In at 2.74 Å and 6 Sc at 2.97 Å"}, "shortest_distances_of_other_pairs_Å": {"Sc–Sc": 3.78}, "lowest_mixture_of_other_formulas": [{"formula": "ScIn3", "space_group": "Pm-3m", "share_of_atoms": 0.444, "formation_energy_eV_per_atom": -0.396, "structure_is_from": "the Materials Project"}, {"formula": "ScMnGe", "space_group": "Pnma", "share_of_atoms": 0.333, "formation_energy_eV_per_atom": -0.687, "structure_is_by_analogy": true}, {"formula": "ScGe", "space_group": "Cmcm", "share_of_atoms": 0.222, "formation_energy_eV_per_atom": -0.895, "structure_is_from": "the Materials Project"}], "energy_above_that_mixture_meV_per_atom": 120}, "notes_on_the_results": {"notes": ["The formation energy is relative to hcp Sc (ferromagnetic in r²SCAN, unlike the real metal; the moments lower that metal by about 40 meV per Sc atom), antiferromagnetic δ-Mn (lower in r²SCAN than its usual form), tetragonal In and diamond Ge."]}, "run_times": {"relaxation_and_ground_state": ["The learned potential PET-OMat, first guess at the structure, which DFT may not use (9 atoms): 13 s on 4 vCPUs (AMD EPYC).", "r²SCAN single point (9 atoms, 96 k-points, spin-polarised): 37 s on 4 vCPUs (AMD EPYC).", "r²SCAN relaxation, 3 runs (spin-polarised): from 21 s (9 atoms, 270 k-points, 6 steps) to 42 s (18 atoms, 135 k-points, 5 steps) on 16 vCPUs (AMD EPYC), summing to 87 s.", "r²SCAN single point, 5 runs (18 atoms, spin-polarised): from 17 s (180 k-points, light settings) to 32 s (288 k-points) on 16 vCPUs (AMD EPYC), summing to 2.0 min.", "r²SCAN single point, 2 runs (9 atoms, spin-polarised): 31 s (360 k-points, light settings) and 66 s (588 k-points) on 4 vCPUs (AMD EPYC).", "r²SCAN single point with band energies (18 atoms, 288 k-points, bands at 72 k-points, spin-polarised): 55 s on 16 vCPUs (AMD EPYC).", "Together these used 80 vCPU-minutes."]}}